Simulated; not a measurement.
{"formula": "MoOF", "space_group": "P3m1", "property": "electric field gradients and quadrupole couplings", "method": {"name": "r²SCAN+U+rVV10 (U = 2.7 eV on Mo)", "program": "our DFT code", "known_error": "In our tests on 74 crystals, none a known magnet or with a U, 83 quadrupole couplings lay typically 10% from the measured ones, but small ones can be far off, and in four salts with nearly degenerate d orbitals Fe's Mössbauer splittings were mostly 1.6 to 3 times too large."}, "notes": ["The gradients are for atoms at rest. Vzz is the tensor's principal value of largest size. A coupling is the size of eQVzz/h, for the isotope's tabulated quadrupole moment Q (Stone, IAEA, INDC(NDS)-0833, 2021).", "The gradients are those of the magnetic state, whose order, uneven filling of the orbitals or slight distortion can give a site a gradient or an asymmetry that the structure's symmetry forbids. Where it makes a site's atoms differ, the largest is given. An NQR line leaves out the hyperfine field of that order, which would split it.", "The remaining notes are on the crystal's structure and ground state.", "In r²SCAN+U, our DFT code puts Mo₂O₃, of which our lists have no measured sample, 0.2 eV per Mo below a mixture of Mo and MoO₂, with the metal at its fitted energy. VASP, whose U acts on other orbitals, puts it 0.1 eV above. So the energy of a reaction in which trivalent Mo changes its valence is unsure by a few tenths of an eV per Mo, which can bear on the energy above the hull.", "r²SCAN+U+rVV10 can choose the wrong magnetic order, or give one to a crystal that really has none."], "caution": "The crystal's structure or ground state is in some doubt; see the notes after the results.", "values": {"sites": {"Mo": {"Vzz_1e21_V_per_m2": 5.22, "asymmetry": 0.0, "isotope": "95Mo", "quadrupole_coupling_size_MHz": 2.78, "highest_NQR_line_MHz": 0.833}, "O": {"Vzz_1e21_V_per_m2": -6.32, "asymmetry": 0.0, "Vzz_axis": "along c", "isotope": "17O", "quadrupole_coupling_size_MHz": 3.91, "highest_NQR_line_MHz": 1.17}, "F": {"Vzz_1e21_V_per_m2": -3.28, "asymmetry": 0.0}}}, "structure": {"cell": {"a": 3.326, "c": 3.976}, "sites": [["Mo", "1a", 0, 0, 0], ["O", "1b", "1/3", "2/3", 0.1972], ["F", "1c", "2/3", "1/3", 0.7397]], "relaxed_in": "r²SCAN+U+rVV10 (U = 2.7 eV on Mo)", "starting_structure": "a calculated one from the Alexandria database"}, "ground_state": {"method": "r²SCAN+U+rVV10", "program": "our DFT code", "energy_above_hull_meV_per_atom": 191, "magnetic_order": "antiferromagnetic"}, "notes_on_the_results": {"notes": ["By Löwdin's projections, O's p orbital along the axis of Vzz holds 1.78 electrons, and the two across it 1.61 each on average. These counts move charge from anions to cations, so they compare only between sites with like neighbours, and to about 0.03 electron. In our tests an imbalance of under 0.2 electron followed the gradient poorly.", "The remaining notes are on the crystal's structure and ground state.", "Another structure of this formula, one built by analogy with a form of CrOF, in space group P2_1/c, lies 119 meV per atom below the crystal.", "A U works against bonds between atoms of Mo or W, and favours moments in their place. In this crystal, atoms of Mo or W have moments, and their polyhedra share edges or faces. Not all such neighbours really bond. But if these do, their moments, their couplings and the gap may be false, and a form with shorter bonds may be more stable. An oxide may also seem much more stable than it is: of 36 with such moments, the U lowered the energy above the hull in 28, and by over 100 meV per atom in 11.", "The gap in r²SCAN+U+rVV10 may be too narrow, but a U on Mo or W can also open a gap in a crystal that is really a metal."]}, "run_times": {"this_property": ["Our DFT code, r²SCAN+U+rVV10 single point with electric field gradients (6 atoms, 576 k-points, spin-polarised): 19 s on 4 vCPUs (AMD EPYC).", "Our DFT code, r²SCAN+U+rVV10 single point (6 atoms, 576 k-points, spin-polarised): 24 s on 4 vCPUs (AMD EPYC).", "Together these used 2.9 vCPU-minutes."]}}